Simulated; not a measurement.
{"formula": "K3NaCe3S8", "space_group": "R-3m", "property": "refractive index and optical absorption", "method": {"name": "r²SCAN+rVV10 by independent particles, moved to HSE06's gap, without excitons, local fields, phonons or spin–orbit coupling", "program": "dft", "known_error": "In our tests on 54 crystals with direct gaps over 1.2 eV, it missed the refractive index measured below the gap by 3% on average, while Abbe numbers were about a quarter too high, and absorption near the edge was often only half the measured."}, "notes": ["r²SCAN+rVV10 misplaces the f levels of Ce, so the transitions from or to them are unreliable.", "The onsets share the error of HSE06's gap. In our three tests on gaps that end in an empty f level, HSE06 without spin–orbit coupling lay 0 to 1.1 eV above the measured optical gap.", "Coordinates of k are in the reciprocal axes of the conventional cell.", "The remaining notes are on the crystal's structure and ground state.", "r²SCAN leaves the 4f electron of trivalent Ce at the Fermi level, which can make an insulator a metal. A partly filled 4f shell has several states in r²SCAN, and a calculation can end in one that is up to 0.1 eV per atom above the lowest."], "caution": "Some of these results are doubtful; see the notes after them.", "values": {"refractive_index_at_long_wavelengths": 2.32, "electronic_permittivity": 5.38, "refractive_index_at_589_nm": 2.83, "refractive_index_at_589_nm_by_polarisation": {"across c": 3.05, "along c": 2.39}, "birefringence_at_long_wavelengths": 0.272, "birefringence_at_589_nm": 0.668, "abbe_number": null, "onset_of_direct_absorption_at_1_per_μm_eV": 2.06, "onset_above_band_gap_eV": 0.11, "onset_of_direct_absorption_at_10_per_μm_eV": 2.53, "direct_absorption_at_589_nm_per_μm": 4.1, "efficiency_of_an_ideal_solar_cell_0.5_μm_thick_by_direct_absorption_percent": 20.4}, "structure": {"cell": {"a": 8.178, "c": 21.582}, "sites": [["K", "9d", 0.5, 0, 0.5], ["Na", "3a", 0, 0, 0], ["Ce", "9e", 0.5, 0, 0], ["S", "6c", 0, 0, 0.2637], ["S", "18h", 0.1566, 0.8434, 0.6002]], "relaxed_in": "r²SCAN+rVV10", "starting_structure": "a calculated one from the Alexandria database"}, "ground_state": {"method": "r²SCAN+rVV10", "program": "dft", "energy_above_hull_meV_per_atom": 76, "magnetic_order": "none"}, "notes_on_the_results": {"notes": ["Every transition is moved up by 0.91 eV, which makes the least direct gap 2.01 eV, as in HSE06. The band gap in HSE06 is 1.95 eV, and without phonons nothing is absorbed between the two.", "The transition across r²SCAN+rVV10's least direct gap, at the zone-boundary point k = (0, 0.5, 1), is forbidden or nearly so: its Kane energy 2|p|²/m is under 0.01 eV. The first transition at that point whose mean Kane energy is 1 eV or more lies 2.59 eV higher.", "The polarisations' onsets lie close together: their spread, from where one reaches 1 per μm to where all do, is 0.05 eV.", "Up to 9 eV, the mean ε₂, smoothed by 0.1 eV, has 7 peaks, of which the lowest in energy and the most prominent are 4.2 at 2.8 eV, 4.4 at 4.0 eV, 5.0 at 4.8 eV and 5.7 at 7.9 eV.", "Light of 589 nm lies above the direct gap, so the index there is the real part of a complex one, which we haven't tested and which can change fast with the wavelength. The mean index rises by 0.3714 from 656 to 486 nm, for an Abbe number of 4.9, which doesn't count, since the crystal absorbs at or near those wavelengths.", "The mean indices, the absorption, its onsets and the efficiency are from n and k averaged over the three principal polarisations, whose permittivities are the eigenvalues of the complex tensor. The electronic permittivity is the mean of those eigenvalues in the static limit, and so needn't be the mean index squared. At 589 nm the three polarisations have indices of 2.39, 3.05 and 3.05, and coefficients 4πk/λ of 1.1, 5.7 and 5.7 per μm. Where the polarisations differ much, a real film or powder can be far from their mean, depending on its grains' size and orientation.", "Sunlight (AM1.5G) offers 15.8 mA/cm² above the band gap of 1.95 eV, of which a film 500 nm thick on a mirror, with no reflection at its front, absorbs 13.5 by direct transitions. With only the radiative loss of a perfect absorber with that gap, a film's efficiency would be 20.4%.", "Spin–orbit coupling, which is left out, narrows the least direct gap by 0.12 eV, and may move the onsets by as much.", "The remaining notes are on the crystal's structure and ground state.", "At its size, the gap in r²SCAN+rVV10 is typically 20 to 40% too narrow, by our tests, and can be under half the real one.", "Its Ce comes out tetravalent, with no moment, which is doubtful in a compound without N, O, F or Cl: in our tests Ce was trivalent in all 30 such compounds that had a gap and a measured structure, though most of their formulas ask for that. So the real crystal, if it exists, may have moments on Ce, and then a narrower gap or none, whatever the method's usual error."]}, "run_times": {"this_property": ["HSE06 single point with band energies (15 atoms, 50 k-points, bands at 2 k-points): 1.7 min on 16 vCPUs (Intel Xeon).", "r²SCAN+rVV10 single point with independent-particle optics (15 atoms, 50 k-points, 171 bands, k·p interpolation between the k-points): 99 s on 4 vCPUs (Intel Xeon).", "r²SCAN+rVV10 single point with independent-particle optics (15 atoms, 50 k-points, 1 k-point for the optics, 60 empty bands): 56 s on 4 vCPUs (Intel Xeon).", "Together these used 38 vCPU-minutes."]}}